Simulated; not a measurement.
{"formula": "LiMg4PdAu2", "space_group": "R-3m", "property": "Bader charges", "method": {"name": "r²SCAN, with Bader's analysis of the density", "program": "our DFT code", "known_error": "In our tests on over 100 crystals, our DFT code's and VASP's mean charges of an element differed by 0.01 e in the median, and by about 0.3 e at most, in perchlorates, where our DFT code's match a calculation with all the electrons."}, "notes": ["A Bader charge is not an oxidation state: in a salt it's usually smaller, and in an alloy it also counts how the atoms share the space.", "Our own script averages the atoms' charges, and gives any maximum of the density on a bond between two like atoms of a non-metal or metalloid to those atoms.", "Electrons between the atoms, as in an electride, count as an atom's unless the density has a maximum there.", "The values leave out spin–orbit coupling."], "values": {"mean_charges_e": {"Li": 0.85, "Mg": 1.55, "Pd": -1.61, "Au": -2.72}, "mean_basin_volumes_Å3": {"Li": 3.8, "Mg": 6.2, "Pd": 27.1, "Au": 40.0}}, "structure": {"cell": {"a": 4.577, "c": 22.451}, "sites": [["Li", "3a", 0, 0, 0], ["Mg", "6c", 0, 0, 0.1291], ["Mg", "6c", 0, 0, 0.3786], ["Pd", "3b", 0, 0, 0.5], ["Au", "6c", 0, 0, 0.2537]], "relaxed_in": "r²SCAN", "starting_structure": "a calculated one from the Alexandria database"}, "ground_state": {"method": "r²SCAN", "program": "our DFT code", "energy_above_hull_meV_per_atom": 0, "magnetic_order": "none"}, "run_times": {"this_property": ["Our DFT code, r²SCAN single point with Bader charges (8 atoms, 864 k-points): 18 s on 4 vCPUs (Intel Xeon)."]}}